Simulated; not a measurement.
{"formula": "K2Al2O(OH)6", "space_group": "Aea2", "property": "a calculation that gave no result", "of": {"calculation": "Bader's analysis"}, "method": {"name": "Bader's analysis, for the crystal as relaxed in r²SCAN", "program": "dft"}, "notes": ["The remaining notes are on the crystal's structure and ground state.", "The gap in r²SCAN is typically 20 to 30% too narrow, by our tests."], "structure": {"cell": {"a": 10.092, "b": 7.53, "c": 9.983}, "sites": [["K", "8b", 0.1988, 0.03, 0], ["Al", "8b", 0.0063, 0.2099, 0.263], ["O", "4a", 0, 0, 0.195], ["O", "8b", 0.0663, 0.2218, 0.429], ["O", "8b", 0.1207, 0.3338, 0.164], ["O", "8b", 0.147, 0.1769, 0.7569], ["H", "8b", 0.0086, 0.1816, 0.5002], ["H", "8b", 0.1278, 0.4578, 0.1938], ["H", "8b", 0.2257, 0.2407, 0.7262]], "relaxed_in": "r²SCAN", "starting_structure": "a calculated one from the Open Quantum Materials Database"}, "ground_state": {"method": "r²SCAN", "program": "dft", "energy_above_hull_meV_per_atom": 0, "magnetic_order": "none"}, "notes_on_the_results": {"notes": ["The DFT code has no result, since this run didn't finish."]}, "run_times": {"this_calculation": ["r²SCAN single point with Bader charges, stopped by an error, 3 runs (34 atoms, 96 k-points): 63 s to 2.5 min each on 16 vCPUs (Intel Xeon), summing to 4.9 min."]}}